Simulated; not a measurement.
{"series": "dissociative adsorption, as the top layers change (reaction: SiH₄(g) → SiH₃* + H*; crystal: Si; face: (001)-2×1; cover of the other sites: none; site: the two atoms of one dimer)", "what_changes": "the top layers", "about": "These values are gathered from the members' own records, and the series may have further members that aren't given here. A pair of members is compared in the methods that have both. The methods disagree on it if two put it in opposite orders, each by more than any stated margin, and it's otherwise too close to tell if one is within that margin. Signs are counted likewise. A percentage is null where the mean size is within the margin. Agreement between methods doesn't show that they're right.", "quantities": [{"quantity": "the barrier from the lowest earlier minimum on the surface to the saddle, in eV", "methods_and_checks": ["Plane-wave PAW DFT on slabs in the DFT code, with no zero-point terms. A learned potential proposed the structures, r²SCAN+rVV10 converged them, and any other method is a single point on those. This sort of step missed our check against measurements. Against 3 measured activation energies of hydrides' and HCl's sticking on Si(001) and Ge(001), with zero-point terms added and the lowest of our mechanisms for each, r²SCAN+rVV10 was off by 0.33 eV on average (98% of their mean size), and too low in each. On the same structures the error was 0.26 eV (77%) in HSE06-D3(BJ), 0.21 eV (62%) in rev-vdW-DF2, 0.19 eV (57%) in RPBE. An apparent activation energy of sticking is only a rough measure of the saddle's energy from the gas. RPBE has no dispersion term, so can put a state that dispersion binds, as it does a large adsorbed molecule, far too high. The methods' agreement is therefore also counted without it."], "members": [{"member": "the crystal's own, at the two atoms of one dimer (bare Si and bare Si)", "note": "Its own record lists a doubt.", "r²SCAN+rVV10": 0.23, "HSE06-D3(BJ)": 0.26, "rev-vdW-DF2": 0.3, "RPBE": 0.28}, {"member": "with its top layer of Ge, at the two atoms of one dimer (bare Ge and bare Ge)", "r²SCAN+rVV10": 0.62, "HSE06-D3(BJ)": 0.74, "rev-vdW-DF2": 0.76, "RPBE": 0.62}, {"member": "with its top three layers of Ge, at the two atoms of one dimer (bare Ge and bare Ge)", "r²SCAN+rVV10": 0.68, "HSE06-D3(BJ)": 0.8, "rev-vdW-DF2": 0.83, "RPBE": 0.7}, {"member": "with its top two layers of Ge, at the two atoms of one dimer (bare Ge and bare Ge)", "r²SCAN+rVV10": 0.68, "HSE06-D3(BJ)": 0.8, "rev-vdW-DF2": 0.83, "RPBE": 0.69}], "agreement": {"margin": 0.03, "all methods but RPBE": {"on_each_member's_sign": {"agree": 4, "disagree": 0}, "on_each_pair's_order": {"agree": 5, "disagree": 0, "too_close_to_tell": 1}}, "all methods": {"on_each_member's_sign": {"agree": 4, "disagree": 0}, "on_each_pair's_order": {"agree": 5, "disagree": 0, "too_close_to_tell": 1}}, "HSE06-D3(BJ) against r²SCAN+rVV10": {"on_each_member's_sign": {"agree": 4, "disagree": 0}, "on_each_pair's_order": {"agree": 5, "disagree": 0, "too_close_to_tell": 1}, "mean_difference": 0.0975, "mean_absolute_difference_as_percent_of_the_mean_size": 17.6, "mean_absolute_difference_in_changes_between_members_as_percent_of_their_mean_size": 19.1}, "rev-vdW-DF2 against r²SCAN+rVV10": {"on_each_member's_sign": {"agree": 4, "disagree": 0}, "on_each_pair's_order": {"agree": 5, "disagree": 0, "too_close_to_tell": 1}, "mean_difference": 0.127, "mean_absolute_difference_as_percent_of_the_mean_size": 23.1, "mean_absolute_difference_in_changes_between_members_as_percent_of_their_mean_size": 17.7}, "RPBE against r²SCAN+rVV10": {"on_each_member's_sign": {"agree": 4, "disagree": 0}, "on_each_pair's_order": {"agree": 5, "disagree": 0, "too_close_to_tell": 1}, "mean_difference": 0.02, "mean_absolute_difference_as_percent_of_the_mean_size": 3.6, "mean_absolute_difference_in_changes_between_members_as_percent_of_their_mean_size": 11.3}}}, {"quantity": "the largest rise on the whole way from the reactants to the products, any desorption included, in eV", "methods_and_checks": ["Plane-wave PAW DFT on slabs in the DFT code, with no zero-point terms. A learned potential proposed the structures, r²SCAN+rVV10 converged them, and any other method is a single point on those. This sort of step missed our check against measurements. Against 3 measured activation energies of hydrides' and HCl's sticking on Si(001) and Ge(001), with zero-point terms added and the lowest of our mechanisms for each, r²SCAN+rVV10 was off by 0.33 eV on average (98% of their mean size), and too low in each. On the same structures the error was 0.26 eV (77%) in HSE06-D3(BJ), 0.21 eV (62%) in rev-vdW-DF2, 0.19 eV (57%) in RPBE. An apparent activation energy of sticking is only a rough measure of the saddle's energy from the gas. RPBE has no dispersion term, so can put a state that dispersion binds, as it does a large adsorbed molecule, far too high. The methods' agreement is therefore also counted without it."], "members": [{"member": "the crystal's own, at the two atoms of one dimer (bare Si and bare Si)", "note": "Its own record lists a doubt.", "r²SCAN+rVV10": 0.23, "HSE06-D3(BJ)": 0.26, "rev-vdW-DF2": 0.3, "RPBE": 0.28}, {"member": "with its top layer of Ge, at the two atoms of one dimer (bare Ge and bare Ge)", "r²SCAN+rVV10": 0.62, "HSE06-D3(BJ)": 0.74, "rev-vdW-DF2": 0.76, "RPBE": 0.75}, {"member": "with its top three layers of Ge, at the two atoms of one dimer (bare Ge and bare Ge)", "r²SCAN+rVV10": 0.68, "HSE06-D3(BJ)": 0.8, "rev-vdW-DF2": 0.83, "RPBE": 0.89}, {"member": "with its top two layers of Ge, at the two atoms of one dimer (bare Ge and bare Ge)", "r²SCAN+rVV10": 0.68, "HSE06-D3(BJ)": 0.8, "rev-vdW-DF2": 0.83, "RPBE": 0.86}], "agreement": {"margin": 0.03, "all methods but RPBE": {"on_each_member's_sign": {"agree": 4, "disagree": 0}, "on_each_pair's_order": {"agree": 5, "disagree": 0, "too_close_to_tell": 1}}, "all methods": {"on_each_member's_sign": {"agree": 4, "disagree": 0}, "on_each_pair's_order": {"agree": 5, "disagree": 0, "too_close_to_tell": 1}}, "HSE06-D3(BJ) against r²SCAN+rVV10": {"on_each_member's_sign": {"agree": 4, "disagree": 0}, "on_each_pair's_order": {"agree": 5, "disagree": 0, "too_close_to_tell": 1}, "mean_difference": 0.0975, "mean_absolute_difference_as_percent_of_the_mean_size": 17.6, "mean_absolute_difference_in_changes_between_members_as_percent_of_their_mean_size": 19.1}, "rev-vdW-DF2 against r²SCAN+rVV10": {"on_each_member's_sign": {"agree": 4, "disagree": 0}, "on_each_pair's_order": {"agree": 5, "disagree": 0, "too_close_to_tell": 1}, "mean_difference": 0.127, "mean_absolute_difference_as_percent_of_the_mean_size": 23.1, "mean_absolute_difference_in_changes_between_members_as_percent_of_their_mean_size": 17.7}, "RPBE against r²SCAN+rVV10": {"on_each_member's_sign": {"agree": 4, "disagree": 0}, "on_each_pair's_order": {"agree": 5, "disagree": 0, "too_close_to_tell": 1}, "mean_difference": 0.142, "mean_absolute_difference_as_percent_of_the_mean_size": 25.8, "mean_absolute_difference_in_changes_between_members_as_percent_of_their_mean_size": 37.6}}}, {"quantity": "the saddle's energy from the gas, in eV", "methods_and_checks": ["Plane-wave PAW DFT on slabs in the DFT code, with no zero-point terms. A learned potential proposed the structures, r²SCAN+rVV10 converged them, and any other method is a single point on those. This sort of step missed our check against measurements. Against 3 measured activation energies of hydrides' and HCl's sticking on Si(001) and Ge(001), with zero-point terms added and the lowest of our mechanisms for each, r²SCAN+rVV10 was off by 0.33 eV on average (98% of their mean size), and too low in each. On the same structures the error was 0.26 eV (77%) in HSE06-D3(BJ), 0.21 eV (62%) in rev-vdW-DF2, 0.19 eV (57%) in RPBE. An apparent activation energy of sticking is only a rough measure of the saddle's energy from the gas. RPBE has no dispersion term, so can put a state that dispersion binds, as it does a large adsorbed molecule, far too high. The methods' agreement is therefore also counted without it."], "members": [{"member": "the crystal's own, at the two atoms of one dimer (bare Si and bare Si)", "note": "Its own record lists a doubt.", "r²SCAN+rVV10": -0.18, "HSE06-D3(BJ)": -0.24, "rev-vdW-DF2": -0.06, "RPBE": 0.29}, {"member": "with its top layer of Ge, at the two atoms of one dimer (bare Ge and bare Ge)", "r²SCAN+rVV10": 0.2, "HSE06-D3(BJ)": 0.19, "rev-vdW-DF2": 0.37, "RPBE": 0.75}, {"member": "with its top three layers of Ge, at the two atoms of one dimer (bare Ge and bare Ge)", "r²SCAN+rVV10": 0.29, "HSE06-D3(BJ)": 0.27, "rev-vdW-DF2": 0.5, "RPBE": 0.89}, {"member": "with its top two layers of Ge, at the two atoms of one dimer (bare Ge and bare Ge)", "r²SCAN+rVV10": 0.28, "HSE06-D3(BJ)": 0.27, "rev-vdW-DF2": 0.48, "RPBE": 0.86}], "agreement": {"margin": 0.03, "all methods but RPBE": {"on_each_member's_sign": {"agree": 4, "disagree": 0}, "on_each_pair's_order": {"agree": 5, "disagree": 0, "too_close_to_tell": 1}}, "all methods": {"on_each_member's_sign": {"agree": 3, "disagree": 1}, "on_each_pair's_order": {"agree": 5, "disagree": 0, "too_close_to_tell": 1}}, "HSE06-D3(BJ) against r²SCAN+rVV10": {"on_each_member's_sign": {"agree": 4, "disagree": 0}, "on_each_pair's_order": {"agree": 5, "disagree": 0, "too_close_to_tell": 1}, "mean_difference": -0.025, "mean_absolute_difference_as_percent_of_the_mean_size": 10.5, "mean_absolute_difference_in_changes_between_members_as_percent_of_their_mean_size": 10.7}, "rev-vdW-DF2 against r²SCAN+rVV10": {"on_each_member's_sign": {"agree": 4, "disagree": 0}, "on_each_pair's_order": {"agree": 5, "disagree": 0, "too_close_to_tell": 1}, "mean_difference": 0.175, "mean_absolute_difference_as_percent_of_the_mean_size": 73.7, "mean_absolute_difference_in_changes_between_members_as_percent_of_their_mean_size": 20.1}, "RPBE against r²SCAN+rVV10": {"on_each_member's_sign": {"agree": 3, "disagree": 1}, "on_each_pair's_order": {"agree": 5, "disagree": 0, "too_close_to_tell": 1}, "mean_difference": 0.55, "mean_absolute_difference_as_percent_of_the_mean_size": 231.6, "mean_absolute_difference_in_changes_between_members_as_percent_of_their_mean_size": 28.2}}}, {"quantity": "the adsorption energy, in eV", "methods_and_checks": ["Plane-wave PAW DFT on slabs in the DFT code, with no zero-point terms. A learned potential proposed the structures, r²SCAN+rVV10 converged them, and any other method is a single point on those. This sort of step missed our check against measurements. Against 3 measured activation energies of hydrides' and HCl's sticking on Si(001) and Ge(001), with zero-point terms added and the lowest of our mechanisms for each, r²SCAN+rVV10 was off by 0.33 eV on average (98% of their mean size), and too low in each. On the same structures the error was 0.26 eV (77%) in HSE06-D3(BJ), 0.21 eV (62%) in rev-vdW-DF2, 0.19 eV (57%) in RPBE. An apparent activation energy of sticking is only a rough measure of the saddle's energy from the gas. RPBE has no dispersion term, so can put a state that dispersion binds, as it does a large adsorbed molecule, far too high. The methods' agreement is therefore also counted without it."], "members": [{"member": "the crystal's own, at the two atoms of one dimer (bare Si and bare Si)", "note": "Its own record lists a doubt.", "r²SCAN+rVV10": -0.41, "HSE06-D3(BJ)": -0.5, "rev-vdW-DF2": -0.36, "RPBE": 0.01}, {"member": "with its top layer of Ge, at the two atoms of one dimer (bare Ge and bare Ge)", "r²SCAN+rVV10": -0.42, "HSE06-D3(BJ)": -0.55, "rev-vdW-DF2": -0.39, "RPBE": 0.13}, {"member": "with its top three layers of Ge, at the two atoms of one dimer (bare Ge and bare Ge)", "r²SCAN+rVV10": -0.39, "HSE06-D3(BJ)": -0.53, "rev-vdW-DF2": -0.33, "RPBE": 0.2}, {"member": "with its top two layers of Ge, at the two atoms of one dimer (bare Ge and bare Ge)", "r²SCAN+rVV10": -0.41, "HSE06-D3(BJ)": -0.53, "rev-vdW-DF2": -0.35, "RPBE": 0.18}], "agreement": {"margin": 0.03, "all methods but RPBE": {"on_each_member's_sign": {"agree": 4, "disagree": 0}, "on_each_pair's_order": {"agree": 0, "disagree": 0, "too_close_to_tell": 6}}, "all methods": {"on_each_member's_sign": {"agree": 0, "disagree": 3, "too_close_to_tell": 1}, "on_each_pair's_order": {"agree": 0, "disagree": 1, "too_close_to_tell": 5}}, "HSE06-D3(BJ) against r²SCAN+rVV10": {"on_each_member's_sign": {"agree": 4, "disagree": 0}, "on_each_pair's_order": {"agree": 0, "disagree": 0, "too_close_to_tell": 6}, "mean_difference": -0.12, "mean_absolute_difference_as_percent_of_the_mean_size": 29.4, "mean_absolute_difference_in_changes_between_members_as_percent_of_their_mean_size": null}, "rev-vdW-DF2 against r²SCAN+rVV10": {"on_each_member's_sign": {"agree": 4, "disagree": 0}, "on_each_pair's_order": {"agree": 0, "disagree": 0, "too_close_to_tell": 6}, "mean_difference": 0.05, "mean_absolute_difference_as_percent_of_the_mean_size": 12.3, "mean_absolute_difference_in_changes_between_members_as_percent_of_their_mean_size": null}, "RPBE against r²SCAN+rVV10": {"on_each_member's_sign": {"agree": 0, "disagree": 3, "too_close_to_tell": 1}, "on_each_pair's_order": {"agree": 0, "disagree": 0, "too_close_to_tell": 6}, "mean_difference": 0.537, "mean_absolute_difference_as_percent_of_the_mean_size": 131.9, "mean_absolute_difference_in_changes_between_members_as_percent_of_their_mean_size": null}}}, {"quantity": "the reaction energy, in eV", "methods_and_checks": ["Plane-wave PAW DFT on slabs in the DFT code, with no zero-point terms. A learned potential proposed the structures, r²SCAN+rVV10 converged them, and any other method is a single point on those. This sort of step missed our check against measurements. Against 3 measured activation energies of hydrides' and HCl's sticking on Si(001) and Ge(001), with zero-point terms added and the lowest of our mechanisms for each, r²SCAN+rVV10 was off by 0.33 eV on average (98% of their mean size), and too low in each. On the same structures the error was 0.26 eV (77%) in HSE06-D3(BJ), 0.21 eV (62%) in rev-vdW-DF2, 0.19 eV (57%) in RPBE. An apparent activation energy of sticking is only a rough measure of the saddle's energy from the gas. RPBE has no dispersion term, so can put a state that dispersion binds, as it does a large adsorbed molecule, far too high. The methods' agreement is therefore also counted without it."], "members": [{"member": "the crystal's own, at the two atoms of one dimer (bare Si and bare Si)", "note": "Its own record lists a doubt.", "r²SCAN+rVV10": -2.28, "HSE06-D3(BJ)": -2.33, "rev-vdW-DF2": -2.04, "RPBE": -1.69}, {"member": "with its top layer of Ge, at the two atoms of one dimer (bare Ge and bare Ge)", "r²SCAN+rVV10": -1.59, "HSE06-D3(BJ)": -1.67, "rev-vdW-DF2": -1.28, "RPBE": -0.91}, {"member": "with its top three layers of Ge, at the two atoms of one dimer (bare Ge and bare Ge)", "r²SCAN+rVV10": -1.5, "HSE06-D3(BJ)": -1.58, "rev-vdW-DF2": -1.11, "RPBE": -0.74}, {"member": "with its top two layers of Ge, at the two atoms of one dimer (bare Ge and bare Ge)", "r²SCAN+rVV10": -1.53, "HSE06-D3(BJ)": -1.6, "rev-vdW-DF2": -1.16, "RPBE": -0.79}], "agreement": {"margin": 0.03, "all methods but RPBE": {"on_each_member's_sign": {"agree": 4, "disagree": 0}, "on_each_pair's_order": {"agree": 5, "disagree": 0, "too_close_to_tell": 1}}, "all methods": {"on_each_member's_sign": {"agree": 4, "disagree": 0}, "on_each_pair's_order": {"agree": 5, "disagree": 0, "too_close_to_tell": 1}}, "HSE06-D3(BJ) against r²SCAN+rVV10": {"on_each_member's_sign": {"agree": 4, "disagree": 0}, "on_each_pair's_order": {"agree": 5, "disagree": 0, "too_close_to_tell": 1}, "mean_difference": -0.07, "mean_absolute_difference_as_percent_of_the_mean_size": 4.1, "mean_absolute_difference_in_changes_between_members_as_percent_of_their_mean_size": 4.2}, "rev-vdW-DF2 against r²SCAN+rVV10": {"on_each_member's_sign": {"agree": 4, "disagree": 0}, "on_each_pair's_order": {"agree": 5, "disagree": 0, "too_close_to_tell": 1}, "mean_difference": 0.327, "mean_absolute_difference_as_percent_of_the_mean_size": 19.0, "mean_absolute_difference_in_changes_between_members_as_percent_of_their_mean_size": 21.3}, "RPBE against r²SCAN+rVV10": {"on_each_member's_sign": {"agree": 4, "disagree": 0}, "on_each_pair's_order": {"agree": 5, "disagree": 0, "too_close_to_tell": 1}, "mean_difference": 0.693, "mean_absolute_difference_as_percent_of_the_mean_size": 40.1, "mean_absolute_difference_in_changes_between_members_as_percent_of_their_mean_size": 23.8}}}]}